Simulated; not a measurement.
{"formula": "Nb2V5W4", "space_group": "P-1", "property": "optical response and colour of a metal", "method": {"name": "r²SCAN", "program": "dft", "known_error": "In our tests on 21 metals, its reflectance near 633 nm missed the measured one by 4 percentage points in the median, but by 19 to 28 in copper, TiN and AuAl₂, and in an earlier test by 38 in VN."}, "notes": ["The spectrum is that of independent particles, without local fields or spin–orbit coupling. The free electrons' damping isn't calculated, but taken as 0.1 eV. The transitions between bands are smeared by 0.1 eV, and their lifetimes, which would smooth peaks and dips, are left out.", "A reflectance is a flat surface's at normal incidence, and the colour is that of its mirror reflection in daylight. They and ε are means over polarisations. The film is free-standing and has that mean ε, and the sunlight is AM1.5G. The sphere is far smaller than the wavelength, and a value for a range is a mean over photon energy. The dip is the lowest clear local minimum from 390 to 750 nm, and its place is only rough.", "The lowest plasmon is taken as the first energy at which ε₁ rises through zero with an ε₂ under 2, or under 5 if that zero is sharp. The strongest peak of energy loss can lie far higher. Over 8 eV ε₁ often grazes zero, so the plasmon can be many eV wide, and another zero could have counted. Its energy hasn't been tested against measurement."], "structure": {"cell": {"a": 2.724, "b": 6.716, "c": 9.209, "alpha": 92.29, "beta": 95.25, "gamma": 97.59}, "sites": [["Nb", "2i", 0.0871, 0.8187, 0.4499], ["V", "1a", 0, 0, 0], ["V", "2i", 0.375, 0.2687, 0.8258], ["V", "2i", 0.4447, 0.0867, 0.2595], ["W", "2i", 0.1877, 0.6409, 0.9132], ["W", "2i", 0.2668, 0.4512, 0.3564]], "relaxed_in": "r²SCAN", "starting_structure": "a calculated one from the Alexandria database"}, "values": {"unscreened_plasma_energy_of_free_electrons_eV": 5.56, "least_unscreened_plasma_energy_over_polarisations_eV": 5.11, "polarisation_of_plasmon_and_onset": "in the direction in which the crystal conducts best", "lowest_plasmon_eV": 10.85, "interband_onset_eV": null, "reflectance_percent": {"450 nm": 55, "550 nm": 57, "633 nm": 58, "650 nm": 59}, "permittivity_at_633_nm": {"ε1": -1.3, "ε2": 25}, "dip_in_reflectance": {"wavelength_nm": 400, "reflectance_percent": 53}, "interband_ε2": {"0.5 eV": 103, "0.75 eV": 49, "1 eV": 30, "1.25 eV": 27, "1.5 eV": 27, "2 eV": 25, "3 eV": 20, "5 eV": 17}, "plasmonic_quality_−ε1/ε2_at_633_nm": 0.05, "colour_CIELAB": {"L*": 80, "a*": 0, "b*": 2, "C*": 2}, "sunlight_absorbed_by_an_opaque_piece_percent": 35, "daylight_through_a_10_nm_film_percent": 18, "width_of_hyperbolic_range_eV": 0.0, "absorption_of_a_small_sphere_in_water_um2_per_um3": {"400 to 700 nm": 11, "700 to 1350 nm": 4.4}, "mean_interband_ε2_from_800_to_2500_nm": 41}, "ground_state": {"method": "r²SCAN", "program": "dft", "energy_above_hull_meV_per_atom": 80, "magnetic_order": "none"}, "notes_on_the_results": {"notes": ["The free electrons' plasma energy is 5.56 eV (5.9 at 38° from b, 5.6 at 46° from a and 5.1 nearly perpendicular to the ab plane). The plasmon is given for light polarised in the direction in which the crystal conducts best. That polarisation's ε₁ first rises through zero at 2.16 eV, but with an ε₂ of 25 that is too damped to count as a plasmon. The lowest zero that is sharp, or has little loss, is the plasmon at 10.85 eV.", "For light polarised in the direction in which the crystal conducts best, the ε₂ of the transitions between bands is already over 1 at 0.3 eV, the lowest energy that is looked at, so no onset is given. A clear window, in which it stays under 1 just above the plasmon, is looked for only where the plasmon lies under 5 eV.", "The absorption of a small sphere of it in water has no strong, clear peak between 0.5 and 5 eV, but rises to 28 μm² per μm³ by 5 eV. The sphere's plasmon needs ε₁ near −3.5 and a small ε₂.", "From 2.10 eV to 4.43 eV, ε₁ is negative for one polarisation and positive for another. But to count as hyperbolic it has to be larger in size than ε₂ in both, and no such range is 0.05 eV wide. Within that stretch it comes nearest at 3.96 eV, where ε is −1.3 + 22i at 18° from c and 0.82 + 18i at 3° from a."]}, "run_times": {"this_property": ["r²SCAN single point with independent-particle optics (11 atoms, 390 k-points, 195-point k-mesh for the optics, 183 bands, k·p interpolation between the k-points): 95 s on 16 vCPUs (AMD EPYC)."]}}